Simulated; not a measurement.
{"material": "ZrAs on AlN(0001)", "family": "contacts to nitride semiconductors", "design": {"semiconductor": "AlN", "face": "(0001)", "contact": "ZrAs"}, "name": "ZrAs on AlN(0001)", "semiconductor": "AlN", "semiconductor_face": "(0001)", "contact": "ZrAs", "contact_structure": "relaxed from COD 9008970", "contact_space_group": "P6_3/mmc", "spin": "none, so any magnetic order is left out", "terminating_element": null, "segregated_element": null, "method": "Periodic cells of alternating semiconductor and contact, each with two interfaces and its own orientation of the contact, which takes the strain. The learned potential PET-MAD chose each cell's endings and arrangement. Our DFT code then relaxed all but the semiconductor's middle in r²SCAN (PAW, 480 eV). A barrier joins r²SCAN's Fermi level to the bulk's HSE06 band edges through the electrostatic potential in that middle, with spin–orbit coupling in the valence edge. It is the named face's, and the interface energy is the mean of that face's and the opposite one's. The interface energy is against the bulk semiconductor and the strained contact, whose strain energy is the learned potential's, at the chemical potentials given, which are in the middle of any range that is left free, and against the pure element for any added atoms. That with no reservoir has each cell at the potentials that favour it least, of those that the two crystals allow. A relaxation has settled once its forces are under 0.12 eV/Å and the next step promises under 0.03 eV, or once they are under 0.35 eV/Å and two steps have gained under 0.03 eV.", "check_against_measurements": {"summary": "This method failed its comparison with measurements on such contacts. Against published electron barriers of 13 contacts on GaN and AlN, it was 1.16 eV off (root mean square), though studies of n-type and p-type layers differ by more than that among themselves. Within one study, the difference between two contacts was 1.00 eV off, which is worse than the 0.42 eV of predicting none. AlGaN₂, BN, most compounds and interface energies are unchecked. That comparison came before the search was made to favour stoichiometric faces, and a rerun of most of its cases was still worse than predicting none. The calculated gaps of GaN and AlN are 3.15 and 5.61 eV, against a measured 3.43 (Liu et al., MRS Proceedings) and 6.02 (Physical Review B 82, 075208, 2010). So these values are this method's, and aren't known to be a real contact's.", "properties": {}}, "notes": ["with one cell, the barrier is that of the arrangement found, and another search could give a different one", "on this polar face the barrier is rough, as the potential's slope in the semiconductor's middle is followed in a straight line to the face", "arsenic's chemical potential is against its layers as r²SCAN relaxed them, which lie much further apart than in grey arsenic", "every interface is clean and at 0 K; the search lets the outer 3 to 4 Å of each crystal mix, which for a reactive metal can take up most or all of the contact, as that may be only 11 Å thick", "the search is short and can miss the lowest arrangement, and the barriers have no image lowering or band bending", "the k-mesh is shifted to leave out the zone's centre, so states at a band's very edge aren't sampled; a negative barrier means that the Fermi level lies in the band, and its size is rough", "VASP supplied the band edges' small steps from the k-mesh to the true extrema, and the spin–orbit shift", "in choosing the cells, any more or less N than a stoichiometric face has was priced at whichever end of the semiconductor's range of chemical potentials favours it least", "the search could add or remove outer atoms, so the element that meets the contact needn't be the one that usually ends this face"], "electron_barrier_eV": 2.28, "hole_barrier_eV": 3.32, "hse06_band_gap_eV": 5.61, "interface_energy_J_per_m2": 2.15, "interface_energy_with_no_reservoir_J_per_m2": 2.47, "values_are": "means over the cells", "cells_without_a_result": 0, "barrier_standard_error_eV": 0.27, "barrier_standard_error_is": "from the 0.27 eV by which such a contact's cells usually scatter", "chemical_potentials_against_the_elements_eV": {"Al": -1.63, "N": -1.63, "Zr": -1.34, "As": -1.34}, "cells": [{"contact_face": "(0001)", "contact_strains_percent": [-6.4, -6.4], "area_angstrom2": 33.4, "formula": "Al36As21N36Zr20", "electron_barrier_eV": 2.28, "hole_barrier_eV": 3.32, "interface_energy_J_per_m2": 2.15, "rough_electron_barrier_at_the_opposite_face_eV": 2.93, "k_mesh": [6, 6, 1], "largest_force_eV_per_angstrom": 0.086, "relaxation_settled": true, "thickest_mixed_layer_angstrom": 0.0, "contact_atoms": 41, "contact_atoms_over_3.6_angstrom_from_the_semiconductors": 33, "structure_from_the_learned_potential": {"lattice_angstrom": [[6.212, 0.0, 0.0], [-3.106, 5.38, 0.0], [1.027, 1.789, 47.037]], "species": ["Zr", "Zr", "Zr", "As", "As", "As", "Zr", "Zr", "N", "N", "N", "N", "Al", "Al", "Al", "Al", "N", "N", "N", "N", "Al", "Al", "Al", "Al", "N", "N", "N", "N", "Al", "Al", "Al", "Al", "N", "N", "N", "N", "Al", "Al", "Al", "Al", "N", "N", "N", "N", "Al", "Al", "Al", "Al", "N", "N", "N", "N", "Al", "Al", "Al", "Al", "N", "N", "N", "N", "Al", "Al", "Al", "Al", "N", "N", "N", "N", "Al", "Al", "Al", "Al", "N", "N", "N", "N", "Al", "Al", "Al", "Al", "As", "As", "As", "Zr", "Zr", "Zr", "As", "As", "As", "Zr", "Zr", "Zr", "As", "As", "As", "Zr", "Zr", "Zr", "As", "As", "As", "Zr", "Zr", "Zr", "As", "As", "As", "Zr", "Zr", "Zr", "As", "As", "As"], "cartesian_positions_angstrom": [[-1.044, 3.604, -15.334], [2.056, 5.348, -15.333], [2.104, 1.778, -15.333], [1.009, 3.443, -13.632], [0.937, 0.081, -13.632], [4.273, 1.826, -13.629], [0.003, 5.371, -12.331], [3.106, 3.581, -11.897], [3.091, 5.282, -10.331], [4.582, 2.748, -10.331], [1.642, 2.721, -10.33], [3.106, -0.003, -10.206], [-0.002, 1.791, -9.887], [1.544, 4.475, -9.594], [-1.553, 4.492, -9.594], [3.114, 1.784, -9.592], [0.0, 1.792, -7.889], [3.11, 1.788, -7.737], [1.547, 4.48, -7.738], [-1.551, 4.487, -7.738], [-0.003, 0.022, -7.178], [1.534, 2.675, -7.178], [-1.532, 2.68, -7.178], [3.106, -0.001, -7.131], [-0.001, 0.007, -5.285], [-1.546, 2.686, -5.285], [3.106, -0.001, -5.258], [1.546, 2.684, -5.285], [1.555, 4.48, -4.677], [3.106, 1.795, -4.677], [-1.556, 4.481, -4.677], [-0.0, 1.792, -4.667], [1.553, 4.483, -2.781], [3.106, 1.793, -2.781], [-1.553, 4.483, -2.781], [0.0, 1.793, -2.781], [0.0, 0.0, -2.193], [-1.553, 2.69, -2.193], [3.106, 0.0, -2.193], [1.553, 2.69, -2.193], [0.0, 0.0, -0.294], [-1.553, 2.69, -0.294], [3.106, 0.0, -0.294], [1.553, 2.69, -0.294], [1.553, 4.483, 0.294], [3.106, 1.793, 0.294], [-1.553, 4.483, 0.294], [0.0, 1.793, 0.294], [1.553, 4.483, 2.193], [3.106, 1.793, 2.193], [-1.553, 4.483, 2.193], [0.0, 1.793, 2.193], [0.0, 0.0, 2.781], [-1.553, 2.69, 2.781], [3.106, 0.0, 2.781], [1.553, 2.69, 2.781], [0.005, -0.001, 4.691], [-1.556, 2.686, 4.691], [3.106, -0.0, 4.697], [1.551, 2.695, 4.691], [1.558, 4.488, 5.262], [3.1, 1.796, 5.261], [-1.552, 4.476, 5.262], [-0.0, 1.793, 5.255], [0.001, 1.794, 7.168], [3.086, 1.798, 7.183], [1.568, 4.5, 7.184], [-1.547, 4.464, 7.184], [-0.0, 5.38, 7.718], [1.533, 2.708, 7.737], [4.656, 2.664, 7.738], [0.025, 0.012, 7.739], [3.104, 0.0, 9.642], [1.5, 2.748, 9.671], [4.638, 2.614, 9.673], [0.075, 0.022, 9.677], [3.032, 1.785, 10.198], [1.581, 4.553, 10.199], [-1.51, 4.424, 10.2], [0.003, 1.798, 10.361], [2.176, 1.726, 12.538], [-1.066, 3.687, 12.539], [1.959, 5.278, 12.549], [-0.008, 1.777, 14.025], [3.097, 3.568, 14.248], [-0.012, 5.362, 14.337], [-2.116, 5.394, 16.022], [4.182, 1.79, 16.02], [1.017, 3.52, 16.021], [-0.008, 1.777, 17.871], [3.098, 3.569, 17.834], [-0.008, 5.363, 17.823], [2.075, 1.773, 19.485], [-1.046, 3.58, 19.484], [2.056, 5.355, 19.484], [-2.082, 5.368, 21.127], [4.139, 1.779, 21.127], [1.027, 3.566, 21.126], [-0.006, 1.777, 22.959], [3.098, 3.57, 22.955], [-0.007, 5.362, 22.954], [-2.077, 5.363, 24.784], [4.134, 1.777, 24.782], [1.029, 3.571, 24.787], [2.067, 1.775, 26.428], [-1.044, 3.568, 26.428], [2.066, 5.367, 26.428], [-0.0, 1.781, 28.072], [3.094, 3.574, 28.071], [-0.005, 5.357, 28.071], [-2.076, 5.363, 29.891], [4.136, 1.776, 29.877], [1.031, 3.57, 29.91]]}, "structure_relaxed_in_r2scan": {"lattice_angstrom": [[6.212, 0.0, 0.0], [-3.106, 5.38, 0.0], [1.027, 1.782, 46.825]], "species": ["Zr", "Zr", "Zr", "As", "As", "As", "Zr", "Zr", "N", "N", "N", "N", "Al", "Al", "Al", "Al", "N", "N", "N", "N", "Al", "Al", "Al", "Al", "N", "N", "N", "N", "Al", "Al", "Al", "Al", "N", "N", "N", "N", "Al", "Al", "Al", "Al", "N", "N", "N", "N", "Al", "Al", "Al", "Al", "N", "N", "N", "N", "Al", "Al", "Al", "Al", "N", "N", "N", "N", "Al", "Al", "Al", "Al", "N", "N", "N", "N", "Al", "Al", "Al", "Al", "N", "N", "N", "N", "Al", "Al", "Al", "Al", "As", "As", "As", "Zr", "Zr", "Zr", "As", "As", "As", "Zr", "Zr", "Zr", "As", "As", "As", "Zr", "Zr", "Zr", "As", "As", "As", "Zr", "Zr", "Zr", "As", "As", "As", "Zr", "Zr", "Zr", "As", "As", "As"], "cartesian_positions_angstrom": [[-1.026, 3.6, -15.326], [2.058, 5.373, -15.326], [2.083, 1.778, -15.326], [1.024, 3.482, -13.628], [0.958, 0.059, -13.625], [4.237, 1.827, -13.628], [0.003, 5.375, -12.286], [3.109, 3.583, -11.937], [3.088, 5.291, -10.297], [4.591, 2.75, -10.298], [1.639, 2.718, -10.296], [3.106, -0.0, -10.169], [0.0, 1.793, -9.884], [1.549, 4.472, -9.592], [-1.56, 4.492, -9.593], [3.117, 1.794, -9.593], [0.0, 1.793, -7.86], [3.111, 1.79, -7.718], [1.548, 4.48, -7.718], [-1.553, 4.488, -7.718], [-0.004, 0.023, -7.183], [1.535, 2.676, -7.183], [-1.531, 2.681, -7.183], [3.106, -0.0, -7.14], [-0.001, 0.007, -5.275], [-1.546, 2.687, -5.275], [3.106, -0.0, -5.251], [1.547, 2.685, -5.275], [1.555, 4.481, -4.686], [3.107, 1.796, -4.686], [-1.556, 4.482, -4.686], [0.0, 1.793, -4.676], [1.553, 4.483, -2.781], [3.106, 1.793, -2.781], [-1.553, 4.483, -2.781], [0.0, 1.793, -2.781], [0.0, 0.0, -2.193], [-1.553, 2.69, -2.193], [3.106, 0.0, -2.193], [1.553, 2.69, -2.193], [0.0, 0.0, -0.294], [-1.553, 2.69, -0.294], [3.106, 0.0, -0.294], [1.553, 2.69, -0.294], [1.553, 4.483, 0.294], [3.106, 1.793, 0.294], [-1.553, 4.483, 0.294], [0.0, 1.793, 0.294], [1.553, 4.483, 2.193], [3.106, 1.793, 2.193], [-1.553, 4.483, 2.193], [0.0, 1.793, 2.193], [0.0, 0.0, 2.781], [-1.553, 2.69, 2.781], [3.106, 0.0, 2.781], [1.553, 2.69, 2.781], [0.005, -0.001, 4.684], [-1.556, 2.685, 4.684], [3.106, -0.0, 4.689], [1.551, 2.694, 4.684], [1.558, 4.487, 5.272], [3.099, 1.795, 5.272], [-1.552, 4.476, 5.272], [-0.0, 1.793, 5.268], [-0.0, 1.792, 7.168], [3.085, 1.796, 7.178], [1.566, 4.498, 7.178], [-1.547, 4.463, 7.178], [-0.0, 5.379, 7.743], [1.532, 2.706, 7.764], [4.654, 2.662, 7.764], [0.025, 0.009, 7.765], [3.105, -0.001, 9.639], [1.502, 2.744, 9.674], [4.636, 2.616, 9.674], [0.073, 0.016, 9.675], [3.036, 1.782, 10.227], [1.579, 4.547, 10.227], [-1.511, 4.426, 10.228], [0.0, 1.793, 10.398], [2.162, 1.724, 12.532], [-1.033, 3.689, 12.533], [1.969, 5.319, 12.534], [-0.003, 1.784, 14.031], [3.101, 3.579, 14.219], [-0.001, 5.371, 14.342], [-2.11, 5.39, 16.001], [4.175, 1.802, 16.001], [1.03, 3.533, 16.003], [-0.006, 1.78, 17.806], [3.102, 3.573, 17.787], [-0.005, 5.367, 17.779], [2.073, 1.777, 19.428], [-1.042, 3.582, 19.429], [2.058, 5.359, 19.428], [-2.08, 5.368, 21.061], [4.139, 1.78, 21.061], [1.028, 3.567, 21.063], [-0.005, 1.779, 22.865], [3.101, 3.573, 22.862], [-0.006, 5.366, 22.859], [-2.076, 5.365, 24.662], [4.135, 1.778, 24.661], [1.029, 3.572, 24.66], [2.068, 1.779, 26.292], [-1.042, 3.57, 26.292], [2.064, 5.368, 26.29], [-0.001, 1.779, 27.922], [3.098, 3.577, 27.92], [-0.007, 5.362, 27.92], [-2.074, 5.366, 29.721], [4.135, 1.78, 29.696], [1.03, 3.572, 29.73]]}}], "notes_on_the_results": {"notes": ["the search could add or remove atoms at the chemical potentials given, as if from a reservoir, and the interface energy includes what that gained; had the two crystals been their only source, with pure elements left over, the same cells would give 2.47 J/m², or less if those elements reacted in turn"]}, "run_times": ["structure search with the learned potential PET-MAD (113 atoms): 547 s on 16 vCPUs (AMD EPYC).", "r²SCAN relaxation in our DFT code (113 atoms): 349 s on 16 vCPUs (AMD EPYC).", "r²SCAN single point in our DFT code (113 atoms): 537 s on 16 vCPUs (AMD EPYC)."]}